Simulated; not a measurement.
{"formula": "Y5AuTe4", "space_group": "I4/m", "property": "orbital make-up of the electronic states", "method": {"name": "r²SCAN+rVV10, with Löwdin's projections of the states", "program": "our DFT code", "known_error": "In our tests on 61 crystals, our DFT code and VASP agreed within 0.05 eV on a centre and 1 point on a share nine times in ten, but another choice of orbitals often changes a share by 10 to 60% of itself, and typically moves a centre by 0.1 eV, or by 0.3 for an early metal's d and 0.7 for a metal's p."}, "notes": ["Our DFT code projects the states on free atoms' orbitals, made orthogonal by Löwdin's method, and our own script averages over energy, so counts and shares are approximate.", "A shell's centre is the mean energy of the middle 80% of its filled states, over all its element's atoms, and its marks are the means around their 10% and 90% points. Its count includes its share of the bonds, so a formally empty shell has one too.", "Energies are from the Fermi level, and states are counted down to −12 eV, or −17 for Y 4d, Te 5s and Te 5p. A shell may have gaps between its marks, so its centre is a mean and needn't be a level. Weight in a distant band can pull a mark far out, and the centre too.", "Densities of states are of both spins, and are converged to about 5%, except beside narrow peaks and in dips. Those at the Fermi level are averaged over about 0.1 eV, so beside a steep edge they take in its tail.", "The rest of the states lies in shells that aren't named, such as most elements' outer s, or in no orbital, as between the atoms. Most metals' empty p shells aren't projected on, so their neighbours' counts and shares take in part of that weight.", "The d shell of Y is wide enough to take in part of the neighbours' states, so its weight in the filled states and at the Fermi level can be too high.", "These states are calculated without spin–orbit coupling, which would split Au 5d and Te 5p."], "structure": {"cell": {"a": 9.663, "c": 6.117}, "sites": [["Y", "2a", 0, 0, 0], ["Y", "8h", 0.2232, 0.4035, 0], ["Au", "2b", 0, 0, 0.5], ["Te", "8h", 0.0903, 0.6934, 0]], "relaxed_in": "r²SCAN+rVV10", "starting_structure": "a calculated one from the Alexandria database"}, "values": {"filled_shells": {"Y 4d": {"electrons_per_atom": 2.2, "centre_eV": -2.8, "lower_mark_eV": null, "upper_mark_eV": -0.3}, "Au 5d": {"electrons_per_atom": 9.5, "centre_eV": -5.08, "lower_mark_eV": -5.4, "upper_mark_eV": -4.5}, "Te 5s": {"electrons_per_atom": 1.6, "centre_eV": -12.54, "lower_mark_eV": -12.9, "upper_mark_eV": -12.1}, "Te 5p": {"electrons_per_atom": 4.6, "centre_eV": -4.18, "lower_mark_eV": -5.5, "upper_mark_eV": -3.1}}, "states_at_the_fermi_level_per_eV_per_atom": 0.28, "mean_states_per_eV_per_atom_in_ranges_from_the_fermi_level": {"−1.5 to 0 eV": 0.4, "−0.3 to 0 eV": 0.38, "0 to 0.3 eV": 0.35, "0 to 1.5 eV": 0.55}, "shares_at_the_fermi_level_percent": {"Y 4d": 72, "Te 5p": 7, "Au 5d": 2, "Te 5s": 1, "the rest": 19}, "states_at_the_fermi_level_per_eV_per_atom_of_its_element": {"Y 4d": 0.41, "Au 5d": 0.045, "Te 5s": 0.005, "Te 5p": 0.049}}, "ground_state": {"method": "r²SCAN+rVV10", "program": "our DFT code", "energy_above_hull_meV_per_atom": 21, "magnetic_order": "none"}, "notes_on_the_results": {"notes": ["Part of Y 4d lies far down, among the s bands, which pull its lower mark down to −7.9 eV, so that isn't given as a value.", "Within 1.5 eV of the Fermi level the density of states, per eV and atom and averaged over about 0.1 eV, is highest (1.06) at −0.40 eV. It stays above half of that from −0.78 to −0.23 eV. Unaveraged, it is under 0.002, as in a gap or a very light band, from about −2.68 to −0.93 eV."]}, "run_times": {"this_property": ["Our DFT code, r²SCAN+rVV10 single point with density of states (10 atoms, 7×7×7 k-mesh, 13×13×13 k-mesh for the density of states): 42 s on 16 vCPUs (AMD EPYC)."]}}